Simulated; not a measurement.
{"formula": "TiSn7O16", "space_group": "Immm", "property": "refractive index and optical absorption", "method": {"name": "r²SCAN by independent particles, moved to HSE06's gap, without excitons, local fields, phonons or spin–orbit coupling", "program": "dft", "known_error": "In our tests on 54 crystals with direct gaps over 1.2 eV, it missed the refractive index measured below the gap by 3% on average, while Abbe numbers were about a quarter too high, and absorption near the edge was often only half the measured."}, "notes": ["The onsets share the error of HSE06's gap. In our tests on 25 oxides of early transition metals to which it gave 2 to 4 eV, HSE06 missed the measured gap, mostly an edge of absorption, by 0.4 eV on average, and was usually too wide.", "The remaining notes are on the crystal's structure and ground state.", "The gap in r²SCAN is typically 20 to 30% too narrow, by our tests."], "structure": {"cell": {"a": 6.7, "b": 6.708, "c": 12.692}, "sites": [["Ti", "2a", 0, 0, 0], ["Sn", "2c", 0.5, 0.5, 0], ["Sn", "4i", 0, 0, 0.2474], ["Sn", "4j", 0.5, 0, 0.1236], ["Sn", "4j", 0.5, 0, 0.3757], ["O", "4e", 0.2988, 0, 0], ["O", "4f", 0.1955, 0.5, 0], ["O", "8l", 0, 0.1904, 0.1189], ["O", "8l", 0, 0.1944, 0.374], ["O", "8m", 0.3058, 0, 0.2499]], "relaxed_in": "r²SCAN", "starting_structure": "an ordered model of a disordered alloy, made by putting other elements into a structure from the Materials Project or the Crystallography Open Database and relaxing it with the learned potential PET-OMat"}, "values": {"refractive_index_at_long_wavelengths": 2.0, "electronic_permittivity": 3.98, "refractive_index_at_589_nm": 2.04, "refractive_index_at_589_nm_by_polarisation": {"along a": 2.02, "along b": 2.0, "along c": 2.11}, "birefringence_at_long_wavelengths": 0.107, "birefringence_at_589_nm": 0.11, "abbe_number": 29, "onset_of_direct_absorption_at_1_per_μm_eV": 4.13, "onset_above_band_gap_eV": 0.74, "onset_of_direct_absorption_at_10_per_μm_eV": 4.71, "direct_absorption_at_589_nm_per_μm": 0, "efficiency_of_an_ideal_solar_cell_0.5_μm_thick_by_direct_absorption_percent": 0.0}, "ground_state": {"method": "r²SCAN", "program": "dft", "energy_above_hull_meV_per_atom": 15, "magnetic_order": "none"}, "notes_on_the_results": {"notes": ["Every transition is moved up by 1.06 eV, which makes the least direct gap 3.39 eV, as in HSE06. That is also its band gap.", "The transition across r²SCAN's least direct gap, at Γ, is forbidden or nearly so: its Kane energy 2|p|²/m is under 0.01 eV. The first transition at that point whose mean Kane energy is 1 eV or more lies 0.71 eV higher.", "Direct absorption that is under 1 per μm, but can still matter in a thick piece, begins at the least direct gap of 3.39 eV.", "Some polarisation reaches 1 per μm at 4.09 eV, and at 4.66 eV all of them do, a spread of 0.57 eV. By axis, it is first reached at 4.09 eV along a, 4.13 eV along b and 4.66 eV along c.", "Up to 10 eV, the mean ε₂, smoothed, has peaks of 4.0 at 5.3 eV and 3.8 at 8.8 eV."]}, "run_times": {"this_property": ["HSE06 single point with band energies (24 atoms, 32 k-points, bands at 2 k-points): 34 s on 16 vCPUs (AMD EPYC).", "r²SCAN single point with independent-particle optics, 2 runs (24 atoms, 72 k-points): 28 s (1 k-point for the optics, 38 empty bands) and 10 min (70 empty bands) on 4 vCPUs (Intel Xeon).", "Together these used 52 vCPU-minutes."]}}